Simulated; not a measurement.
{"formula": "Al2AsP", "space_group": "I-42d", "property": "piezoelectric response", "method": {"name": "r²SCAN, from the Berry phases and stresses of strained cells, the Born charges and the vibrations at Γ, at 0 K", "program": "dft", "known_error": "In our tests of r²SCAN on three crystals like wurtzite, d₃₃ was 2 to 20% from the measured one, and a soft crystal's coefficients, or those whose electrons' and atoms' parts largely cancel, can be much further off."}, "notes": ["The coefficients are the independent ones of one domain, in Voigt's notation, with x along a and y in the plane of a and b. e is for a held strain, and d for a free crystal.", "The remaining notes are on the crystal's structure and ground state.", "The gap in r²SCAN is typically 20 to 30% too narrow, by our tests."], "caution": "Some of these results are doubtful; see the notes after them.", "values": {"largest_longitudinal_e_C_per_m2": 0.04, "largest_longitudinal_d_pC_per_N": 0.3, "largest_shear_d_pC_per_N": 0.5, "size_of_hydrostatic_d_pC_per_N": 0.0, "largest_longitudinal_g_mV_m_per_N": 3.3, "largest_thickness_coupling_k2_percent": 0.0, "largest_shear_thickness_coupling_k2_percent": 0.0, "largest_clamped_film_e31f_C_per_m2": 0.03, "largest_harvesting_figure_GPa": 0.0, "e_C_per_m2": {"e14": 0.03, "e36": 0.03}, "d_pC_per_N": {"d14": 0.5, "d36": 0.5}, "elastic_constants_GPa": {"C11": 127, "C12": 61.3, "C13": 61.5, "C33": 127, "C44": 62.6, "C66": 62.4}}, "structure": {"cell": {"a": 5.577, "c": 11.147}, "sites": [["Al", "8d", 0.2611, 0.25, 0.125], ["As", "4a", 0, 0, 0], ["P", "4b", 0, 0, 0.5]], "relaxed_in": "r²SCAN", "starting_structure": "a calculated one from the Alexandria database"}, "ground_state": {"method": "r²SCAN", "program": "dft", "energy_above_hull_meV_per_atom": 3, "magnetic_order": "none"}, "notes_on_the_results": {"notes": ["The longitudinal e is largest in size along (x, y, z) = (0.58, 0.58, 0.58), at +0.04 C/m². Of that, +0.79 comes from the electrons with the atoms held, and −0.75 from the atoms' shifts.", "A plate's most nearly longitudinal thickness vibration has a coupling k² of under 0.1%, however the plate is cut. A shear thickness vibration's k² is under 0.1% in any cut.", "In a film that its substrate holds in the plane, the transverse coefficient e₃₁,f, which is the charge on its faces for a stretch in the plane, is up to 0.03 C/m² in size, with the film's normal along c. The harvesting figure e₃₁,f²/ε is under 0.1 GPa.", "In size, the largest longitudinal d is 0.3 pC/N, along (x, y, z) = (0.58, 0.58, 0.58). The largest voltage coefficient g of a plate with electrodes on its faces, which is d over the free crystal's permittivity, both along its normal, is 3.3 mV m/N, along (x, y, z) = (0.58, 0.58, 0.58). The largest shear coefficient of any cut is 0.5 pC/N in size, with the field along c, and the shear in the plane normal to the field. The crystal isn't polar, so an equal pressure on all sides gives no polarisation.", "No total e here reaches 0.1 C/m², and two programs' values can differ by 0.02 C/m², so e and the figures that follow from it are rough."]}, "run_times": {"this_property": ["r²SCAN DFPT Γ-point phonons, permittivity and Born charges with their ground state (8 atoms, 5×5×5 k-mesh, 6×6×6 k-mesh for the field's response in a reduced basis): 64 s on 16 vCPUs (AMD EPYC).", "r²SCAN single point with Berry-phase polarisation, 5 runs (8 atoms, 6×6×6 k-mesh): 10 to 33 s each on 4 vCPUs (AMD EPYC), summing to 89 s.", "Together these used 23 vCPU-minutes."]}}